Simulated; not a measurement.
{"formula": "Rb2FeSbF6", "space_group": "I4/mmm", "property": "orbital make-up of the electronic states", "method": {"name": "r²SCAN+U (U = 2.5 eV on Fe), with Löwdin's projections of the states", "program": "our DFT code", "known_error": "In our tests on eleven compounds of Cr to Ni, VASP's U, which acts on other orbitals than our DFT code's, gave the d states 1 to 9 points more of the valence edge, in one made the lowest empty state another band's, and moved the d states' centre up by up to 0.4 eV and the anion's p down by up to 0.6 in the five where those were compared, while another choice of orbitals often changes a share by 10 to 60% of itself."}, "notes": ["Our DFT code projects the states on free atoms' orbitals, made orthogonal by Löwdin's method, and our own script averages over energy, so counts and shares are approximate.", "A shell's centre is the mean energy of the middle 80% of its filled states, over all its element's atoms, and its marks are the means around their 10% and 90% points. Its count includes its share of the bonds, so a formally empty shell has one too.", "What a shell has below the lowest energy that is counted, as in the 2s bands of N, O and F, is left out, so its count can be short.", "Energies are from the valence-band top, and states are counted down to −12 eV, or −17 for Rb 4p and Sb 5s. A shell may have gaps between its marks, so its centre is a mean and needn't be a level. Weight in a distant band can pull a mark far out, and the centre too.", "The U lowers the filled states of the shell that it acts on and raises the empty ones, so these figures depend on its size.", "The shares of the highest filled and the lowest empty state are means over any states that are degenerate with them. Those within 0.3 eV can differ, since a flatter band nearby can outweigh that state.", "The rest of the states lies in shells that aren't named, such as most elements' outer s, or in no orbital, as between the atoms. Most metals' empty p shells aren't projected on, so their neighbours' counts and shares take in part of that weight.", "These states are calculated without spin–orbit coupling, which would split Rb 4p and Sb 5p.", "The remaining notes are on the crystal's structure and ground state.", "In our tests on five chlorides and bromides, the gap in r²SCAN with a U was up to 1.5 eV too narrow. We have tested no fluoride, whose gap may be several eV too narrow.", "r²SCAN+U can choose the wrong magnetic order, or give one to a crystal that really has none."], "caution": "The crystal's structure or ground state is in some doubt; see the notes after the results.", "structure": {"cell": {"a": 6.085, "c": 10.063}, "sites": [["Rb", "4d", 0, 0.5, 0.25], ["Fe", "2a", 0, 0, 0], ["Sb", "2b", 0, 0, 0.5], ["F", "4e", 0, 0, 0.1939], ["F", "8h", 0.247, 0.247, 0]], "relaxed_in": "r²SCAN+U (U = 2.5 eV on Fe)", "starting_structure": "a calculated one from the Alexandria database"}, "values": {"filled_shells": {"Rb 4p": {"electrons_per_atom": 6.0, "centre_eV": -11.29, "lower_mark_eV": -11.4, "upper_mark_eV": -11.2}, "Fe 3d": {"electrons_per_atom": 6.1, "centre_eV": -3.28, "lower_mark_eV": -6.4, "upper_mark_eV": -0.3}, "Sb 5s": {"electrons_per_atom": 1.8, "centre_eV": -7.49, "lower_mark_eV": -10.3, "upper_mark_eV": -2.4}, "Sb 5p": {"electrons_per_atom": 1.7, "centre_eV": -3.29, "lower_mark_eV": -7.5, "upper_mark_eV": -0.1}, "F 2p": {"electrons_per_atom": 5.7, "centre_eV": -5.23, "lower_mark_eV": -7.0, "upper_mark_eV": -3.8}}, "shares_within_0.3_eV_of_the_valence_band_top_percent": {"Fe 3d": 48, "Sb 5p": 40, "F 2p": 10, "the rest": 2}, "shares_within_0.3_eV_of_the_conduction_band_bottom_percent": {"Sb 5p": 81, "F 2p": 12, "Fe 3d": 1, "the rest": 6}, "shares_of_the_highest_filled_state_percent": {"Sb 5p": 78, "F 2p": 19, "the rest": 3}, "shares_of_the_lowest_empty_state_percent": {"Sb 5p": 79, "F 2p": 10, "Fe 3d": 1, "the rest": 10}}, "ground_state": {"method": "r²SCAN+U", "program": "our DFT code", "energy_above_hull_meV_per_atom": 215, "magnetic_order": "antiferromagnetic"}, "notes_on_the_results": {"notes": ["The highest energy at which Rb 4p holds most of the states is −11.13 eV, and the next band begins 0.70 eV above that.", "The remaining notes are on the crystal's structure and ground state.", "The electrons with a U may settle in several states, and this is the lowest that a search found in this cell."]}, "run_times": {"this_property": ["Our DFT code, r²SCAN+U single point with density of states (20 atoms, 48 k-points, 567-point k-mesh for the density of states, spin-polarised): 50 s on 16 vCPUs (AMD EPYC)."]}}